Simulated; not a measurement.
{"formula": "K2CeBr4F2", "space_group": "C2/m", "property": "band gap", "method": {"name": "HSE06, without phonons or spin–orbit coupling, but for the values that name the coupling", "program": "dft", "known_error": "In our three tests on gaps that end in an empty f level, HSE06 without spin–orbit coupling lay 0 to 1.1 eV above the measured optical gap."}, "notes": ["Coordinates of k are in the reciprocal axes of the conventional cell."], "values": {"band_gap_eV": 2.23, "gap_type": "indirect, but nearly direct", "valence_top_at": "zone-boundary point k = (0, 0, 0.5)", "conduction_bottom_at": "zone-boundary point k = (0.5, 0.5, 0)", "least_direct_gap_eV": 2.26, "least_direct_gap_at": "zone-boundary point k = (0, 0, 0.5)", "band_gap_with_spin_orbit_eV": 2.17}, "structure": {"cell": {"a": 11.665, "b": 7.83, "c": 5.645, "beta": 101.23}, "sites": [["K", "4i", 0.3268, 0, 0.6743], ["Ce", "2a", 0, 0, 0], ["Br", "8j", 0.1091, 0.2634, 0.7864], ["F", "4i", 0.142, 0, 0.2906]], "relaxed_in": "r²SCAN+rVV10", "starting_structure": "a calculated one from the Alexandria database"}, "ground_state": {"method": "r²SCAN+rVV10", "program": "dft", "energy_above_hull_meV_per_atom": 85, "band_gap_eV": 1.11, "magnetic_order": "none"}, "notes_on_the_results": {"notes": ["The gap with spin–orbit coupling is HSE06's, less the 0.06 eV that the coupling takes from the gap in r²SCAN on this structure."]}, "run_times": {"this_property": ["HSE06 single point with band energies (9 atoms, 60 k-points, bands at 4 k-points): 2.1 min on 16 vCPUs (Intel Xeon).", "r²SCAN single point, 2 runs (9 atoms): 8 s (36 k-points) and 15 s (180 k-points) on 4 vCPUs (Intel Xeon).", "r²SCAN single point with band energies, 2 runs (9 atoms, 36 k-points): 10 s (bands at 34 k-points) and 14 s (bands at 84 k-points) on 4 vCPUs (Intel Xeon).", "r²SCAN+SOC single point with band energies (9 atoms, 36 k-points, with a search for the band edges over many further k-points): 17 s on 16 vCPUs (Intel Xeon).", "Together these used 42 vCPU-minutes.", "Of these, the runs added for a study of the band edges with spin–orbit coupling (methods run: r²SCAN, r²SCAN+SOC) used 7.7 vCPU-minutes.", "A calculation may also rest on runs that weren't added for it."]}}